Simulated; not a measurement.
{"material": "HfO2 with Mg on 6.25% of the cation sites and compensating vacancies on 3.12% of the O sites, as a (001) film at 0% biaxial strain", "series": ["HfO2 with n Mg on cation sites and n anion vacancies, in a cell of 32 formula units, as a (001) film at 0% strain: the number n changes", "Fluorite oxides with 2 Mg on cation sites and 2 anion vacancies, in a cell of 32 formula units, as a (001) film at 0% strain: the host changes", "HfO2 with 2 X on cation sites and 2 anion vacancies, in a cell of 32 formula units, as a (001) film at 0% strain: the element X changes", "HfO2 with 2 Mg on cation sites and 2 anion vacancies, in a cell of 32 formula units, as a (001) film: the strain changes"], "method": "Plane-wave PAW DFT in our DFT code, with static nuclei, in a neutral periodic cell of 32 formula units, Hf30Mg2O62. Structures were searched with the learned potential PET-MAD, which also proposed the steps, and relaxed on r²SCAN+rVV10's forces at the k-point (¼, ¼, ¼). Values in r²SCAN, PBEsol and LDA are each relaxed again in that functional, on its own lattice, and HSE06's are single points on the r²SCAN+rVV10 structures. Energies, gaps and charges are taken on four k-points that include Γ, after a search for lower electronic states, which also tries spin in the main method, and in the others if the gap is narrow. A gap is between the last filled and the first empty level there, a defect's included. The smooth cutoff is centred at 570 eV, or 510 eV in HSE06. The film is a bulk cell with no surfaces, whose plane is held at this strain from the same composition's stress-free polar phase (positive is tensile). It can stretch and shear out of that plane. The polar phase's long axis is a, its polar and spacer layers alternate along b, and its polar axis is c. Space groups are those of the pure oxides. Each phase was tested for a plateau by relaxing its atoms further, towards 0.001 eV/Å, and then its cell if they moved, and any fall of over 0.5 meV per formula unit was kept. The cations are in one fixed quasi-random arrangement. Coordinations are Hoppe's effective ones, with their weighted bond lengths. PET-MAD tried each compensating vacancy or guest anion on each site in turn, separately in each stress-free phase. With several such vacancies that reaches only a few of their arrangements, so a phase's lowest one may lie several to tens of meV per formula unit under the one that is given. The search for the tetragonal phase leans against forms in which Hf and Zr lose their eighth bond, and of two searches for a sevenfold phase, one that keeps it whole is preferred to one that half collapses. Each rival phase is clamped to the same plane, in the lowest of the orientations that fit it best. The polar phase has the film's named orientation, and is listed again in its own lowest one, which is the fair match for its rivals. Lattices are in the first one's axes. The orientations that are tried follow the pure phase's shape and symmetry, so with dopants or vacancies an untried one can lie lower. The other methods keep the main one's orientations, which needn't be their lowest, as the functionals differ in how far they favour a denser one. A phase that wasn't found may last in an orientation that fits less well. Two cells' levels are lined up by the mean electrostatic potential at their O atoms. There is no vibrational, surface or interface energy.", "known_errors": ["The checks against measurements give mean differences, for r²SCAN+rVV10 unless another method is named. Our marks were set beforehand. A value's is in brackets, and changes between compositions or stresses have to be within 50% of their size, with 80% going the right way.", "The polar phase's lattice constants, against measured ones of HfO2 with Ce, Y or Zr and of ZrO2: 0.6% off on 16 values (mark 1%). This met our marks.", "The HSE06 gap, against a film of Hf0.5Zr0.5O2: 6% too high on 1 value (mark 10%). This met our marks.", "The tetragonal phase's energy over the monoclinic's at 0 K, against the heats of that change in hot HfO2 and ZrO2: 28% too high on 2 values (mark 30%); the change is 98% off. This missed our marks.", "Whether the dopants with which one lab found a high remanent polarisation (Y, La, Sr, Ba, Nd, Sm and Er) favour polar over monoclinic HfO2, at 6.25%, more than those with a low one (Al, Ga, In, Mg, Co and Ni): 42 of 42 pairs go the right way. This met our marks. The order within either group wasn't tested.", "Which way HfO2's phases move with more Y, Sr, Ba, Mg or Ce, against experiment: 5 of 6 go the right way. This met our marks. The wrong one is Mg's.", "Other dopants weren't checked, nor the effects of vacancies or strain.", "VASP's r²SCAN+rVV10 differs by 6% on 23 energies (of 36 meV per formula unit on average).", "In undoped crystals, on 33 energies (of 47 meV per formula unit on average), the differences from the RPA are 6% for r²SCAN+rVV10, 33% for r²SCAN, 13% for PBEsol, 35% for LDA and 50% for HSE06.", "A doped cell's stress-free phases are searched twice, the second time harder. So a lower form may remain.", "Another quasi-random arrangement of the dopants changed 84 energies between phases by 24% on average, and 28 meV per formula unit at most."], "doubts": ["Some of these results are doubtful; see the notes after them."], "energy_over_the_polar_phase_meV_per_formula_unit": {"monoclinic (P2₁/c)": {"r²SCAN+rVV10": -39.5, "r²SCAN": -53.2, "PBEsol": -53.3, "LDA": -44.1, "HSE06": -58.6, "methods_agree_on_the_sign": "yes"}, "antipolar orthorhombic (Pbca)": {"r²SCAN+rVV10": -12.7, "r²SCAN": -8.9, "PBEsol": -9.5, "LDA": -10.6, "HSE06": -6.5, "methods_agree_on_the_sign": "yes"}, "tetragonal (P4₂/nmc)": {"r²SCAN+rVV10": 21.8, "r²SCAN": 23.5, "PBEsol": 18.8, "LDA": 13.1, "HSE06": 19.1, "methods_agree_on_the_sign": "yes"}, "best-oriented polar": {"r²SCAN+rVV10": 0.0, "r²SCAN": 0.0, "PBEsol": 0.0, "LDA": 0.0, "HSE06": 0.0, "methods_agree_on_the_sign": "too close to tell"}}, "lowest_of_these": {"r²SCAN+rVV10": "monoclinic", "r²SCAN": "monoclinic", "PBEsol": "monoclinic", "LDA": "monoclinic", "HSE06": "monoclinic"}, "changes": {"from": "HfO2 with Mg on 6.25% of the cation sites and compensating vacancies on 3.12% of the O sites, stress-free", "the monoclinic (P2₁/c) phase's energy over that of the polar phase in the film's named orientation, in meV per formula unit": {"r²SCAN+rVV10": 7.6, "r²SCAN": 9.5, "PBEsol": 7.4, "LDA": 6.5, "HSE06": 12.1, "methods_agree_on_the_sign": "yes"}, "the antipolar orthorhombic (Pbca) phase's energy over that of the polar phase in the film's named orientation, in meV per formula unit": {"r²SCAN+rVV10": 0.6, "r²SCAN": 0.5, "PBEsol": 0.3, "LDA": 0.3, "HSE06": -1.8, "methods_agree_on_the_sign": "too close to tell"}, "the tetragonal (P4₂/nmc) phase's energy over that of the polar phase in the film's named orientation, in meV per formula unit": {"r²SCAN+rVV10": 6.8, "r²SCAN": 6.4, "PBEsol": 6.9, "LDA": 7.8, "HSE06": 5.9, "methods_agree_on_the_sign": "yes", "note": "In the other case the tetragonal cell has lost many of its eighth bonds."}, "the polar phase's gap, in eV": {"r²SCAN+rVV10": 0.02, "r²SCAN": 0.02, "PBEsol": 0.01, "LDA": 0.02, "HSE06": 0.02, "methods_agree_on_the_sign": "too close to tell"}, "the polar phase's last filled and first empty levels, in eV": {"HSE06": [0.0, 0.02]}}, "phases": {"polar orthorhombic (Pca2₁)": {"search": "PET-MAD relaxed 17 starts, of which 17 kept this phase, and r²SCAN+rVV10 refined 1.", "r²SCAN+rVV10": {"a_b_c_A": [5.204, 5.024, 5.059], "angles_deg": [90.4, 90.2, 90.0], "volume_per_cation_site_A3": 33.07, "by_element": {"Mg": {"coordination": 5.2, "bond_A": 2.073, "bader_charge_e": 1.77}, "Hf": {"coordination": 6.6, "bond_A": 2.125, "bader_charge_e": 2.73}, "O": {"coordination": 3.4, "bond_A": 2.122, "bader_charge_e": -1.38}}, "mean_anion_shifts_from_fluorite_A": {"tetragonal_along_a": 0.314, "polar_along_c": 0.248, "antipolar_along_c": 0.257}, "mean_stress_in_the_plane_GPa": 0.1, "rms_shift_from_the_pure_phase_A": 0.14}, "r²SCAN": {"a_b_c_A": [5.22, 5.035, 5.074], "angles_deg": [90.4, 90.2, 90.0]}, "PBEsol": {"a_b_c_A": [5.203, 5.023, 5.058], "angles_deg": [90.4, 90.2, 90.0]}, "LDA": {"a_b_c_A": [5.156, 4.982, 5.014], "angles_deg": [90.5, 90.2, 90.0]}, "gap_eV": {"r²SCAN+rVV10": 4.32, "r²SCAN": 4.38, "PBEsol": 3.85, "LDA": 3.84, "HSE06": 5.46}, "lowest_sites_found": [{"what": "anion vacancy", "bonded_sites": ["Hf", "Hf", "Mg"], "nearest_dopant_A": 2.2, "nearest_vacancy_A": 3.0}, {"what": "anion vacancy", "bonded_sites": ["Hf", "Hf", "Mg"], "nearest_dopant_A": 2.0, "nearest_vacancy_A": 3.0}]}, "monoclinic (P2₁/c)": {"search": "PET-MAD relaxed 20 starts, of which 20 kept this phase, and r²SCAN+rVV10 refined 4.", "r²SCAN+rVV10": {"a_b_c_A": [5.204, 5.024, 5.261], "angles_deg": [98.7, 89.8, 90.0], "volume_per_cation_site_A3": 33.99, "by_element": {"Mg": {"coordination": 5.7, "bond_A": 2.101, "bader_charge_e": 1.76}, "Hf": {"coordination": 6.6, "bond_A": 2.118, "bader_charge_e": 2.71}, "O": {"coordination": 3.4, "bond_A": 2.118, "bader_charge_e": -1.37}}, "mean_stress_in_the_plane_GPa": -0.6}, "r²SCAN": {"a_b_c_A": [5.22, 5.035, 5.281], "angles_deg": [98.8, 89.8, 90.0]}, "PBEsol": {"a_b_c_A": [5.203, 5.023, 5.266], "angles_deg": [98.9, 89.9, 90.0]}, "LDA": {"a_b_c_A": [5.156, 4.982, 5.218], "angles_deg": [99.0, 89.9, 90.0]}, "gap_eV": {"r²SCAN+rVV10": 4.2, "r²SCAN": 4.26, "PBEsol": 3.74, "LDA": 3.7, "HSE06": 5.35}, "last_filled_and_first_empty_levels'_shifts_from_the_polar_phase_eV": {"HSE06": [-0.06, -0.17]}, "lowest_sites_found": [{"what": "anion vacancy", "bonded_sites": ["Hf", "Hf", "Mg"], "nearest_dopant_A": 2.0, "nearest_vacancy_A": 6.1}, {"what": "anion vacancy", "bonded_sites": ["Hf", "Hf", "Mg"], "nearest_dopant_A": 2.0, "nearest_vacancy_A": 6.1}]}, "antipolar orthorhombic (Pbca)": {"search": "PET-MAD relaxed 18 starts, of which 18 kept this phase, and r²SCAN+rVV10 refined 2.", "r²SCAN+rVV10": {"a_b_c_A": [5.204, 5.024, 5.046], "angles_deg": [89.4, 89.6, 90.0], "volume_per_cation_site_A3": 32.98, "by_element": {"Mg": {"coordination": 5.4, "bond_A": 2.107, "bader_charge_e": 1.77}, "Hf": {"coordination": 6.6, "bond_A": 2.127, "bader_charge_e": 2.72}, "O": {"coordination": 3.4, "bond_A": 2.126, "bader_charge_e": -1.38}}, "mean_stress_in_the_plane_GPa": 1.8}, "r²SCAN": {"a_b_c_A": [5.22, 5.035, 5.061], "angles_deg": [89.4, 89.6, 90.0]}, "PBEsol": {"a_b_c_A": [5.203, 5.023, 5.046], "angles_deg": [89.4, 89.6, 90.0]}, "LDA": {"a_b_c_A": [5.156, 4.982, 5.001], "angles_deg": [89.4, 89.6, 90.0]}, "gap_eV": {"r²SCAN+rVV10": 4.51, "r²SCAN": 4.55, "PBEsol": 4.01, "LDA": 3.97, "HSE06": 5.65}, "last_filled_and_first_empty_levels'_shifts_from_the_polar_phase_eV": {"HSE06": [-0.09, 0.1]}, "lowest_sites_found": [{"what": "anion vacancy", "bonded_sites": ["Hf", "Hf", "Hf", "Mg"], "nearest_dopant_A": 2.2, "nearest_vacancy_A": 2.9}, {"what": "anion vacancy", "bonded_sites": ["Hf", "Hf", "Mg"], "nearest_dopant_A": 2.0, "nearest_vacancy_A": 2.9}]}, "tetragonal (P4₂/nmc)": {"search": "PET-MAD relaxed 18 starts, of which 18 kept this phase, and r²SCAN+rVV10 refined 2.", "r²SCAN+rVV10": {"a_b_c_A": [5.204, 5.024, 5.051], "angles_deg": [90.6, 90.4, 90.0], "volume_per_cation_site_A3": 33.01, "by_element": {"Mg": {"coordination": 4.9, "bond_A": 2.047, "bader_charge_e": 1.77}, "Hf": {"coordination": 6.6, "bond_A": 2.13, "bader_charge_e": 2.73}, "O": {"coordination": 3.4, "bond_A": 2.127, "bader_charge_e": -1.38}}, "mean_stress_in_the_plane_GPa": 1.0, "rms_shift_from_the_pure_phase_A": 0.29, "share_of_Hf_and_Zr_with_eight_bonds_of_those_that_vacancies_allow": 0.53}, "r²SCAN": {"a_b_c_A": [5.22, 5.035, 5.069], "angles_deg": [90.4, 90.0, 90.0]}, "PBEsol": {"a_b_c_A": [5.203, 5.023, 5.053], "angles_deg": [90.5, 90.2, 90.0]}, "LDA": {"a_b_c_A": [5.156, 4.982, 5.002], "angles_deg": [90.9, 90.5, 90.0]}, "gap_eV": {"r²SCAN+rVV10": 4.8, "r²SCAN": 4.83, "PBEsol": 4.26, "LDA": 4.23, "HSE06": 5.97}, "last_filled_and_first_empty_levels'_shifts_from_the_polar_phase_eV": {"HSE06": [-0.1, 0.41]}, "lowest_sites_found": [{"what": "anion vacancy", "bonded_sites": ["Hf", "Hf", "Hf", "Mg"], "nearest_dopant_A": 2.1, "nearest_vacancy_A": 5.7}, {"what": "anion vacancy", "bonded_sites": ["Hf", "Hf", "Hf", "Mg"], "nearest_dopant_A": 2.1, "nearest_vacancy_A": 5.7}]}, "non-polar orthorhombic (Pbcn)": {"search": "PET-MAD relaxed 2 starts, of which 0 kept this phase, and r²SCAN+rVV10 refined 1.", "not_found": "In r²SCAN+rVV10 it relaxed to a structure nearer to the polar phase. It ended 0.11 Å rms from the pure polar phase, with 0 atoms over 0.7 Å from its sites, and 7% of the way to another variant of it. That end lies at +4.4 meV per formula unit from the polar phase."}, "best-oriented polar": {"search": "PET-MAD relaxed 19 starts, of which 19 kept this phase, and r²SCAN+rVV10 refined 2.", "r²SCAN+rVV10": {"a_b_c_A": [5.204, 5.024, 5.059], "angles_deg": [90.4, 90.2, 90.0], "volume_per_cation_site_A3": 33.07, "by_element": {"Mg": {"coordination": 5.2, "bond_A": 2.073, "bader_charge_e": 1.77}, "Hf": {"coordination": 6.6, "bond_A": 2.125, "bader_charge_e": 2.73}, "O": {"coordination": 3.4, "bond_A": 2.122, "bader_charge_e": -1.38}}, "mean_stress_in_the_plane_GPa": 0.1}, "r²SCAN": {"a_b_c_A": [5.22, 5.035, 5.074], "angles_deg": [90.4, 90.2, 90.0]}, "PBEsol": {"a_b_c_A": [5.203, 5.023, 5.058], "angles_deg": [90.4, 90.2, 90.0]}, "LDA": {"a_b_c_A": [5.156, 4.982, 5.014], "angles_deg": [90.5, 90.2, 90.0]}, "gap_eV": {"r²SCAN+rVV10": 4.32, "r²SCAN": 4.38, "PBEsol": 3.85, "LDA": 3.84, "HSE06": 5.46}, "last_filled_and_first_empty_levels'_shifts_from_the_polar_phase_eV": {"HSE06": [0.0, 0.0]}}}, "r²SCAN+rVV10_structure_of_the_polar_phase": {"cell_A": [[10.408, 0.0, 0.0], [0.0, 10.047, 0.0], [-0.035, -0.078, 10.119]], "fractional_positions": {"Mg": "0.0209 0.0416 0.9893; 0.2376 0.4917 0.2671", "Hf": "0.0171 0.0088 0.4940; 0.9891 0.2418 0.2455; 0.9844 0.2420 0.7487; 0.0206 0.5122 0.0058; 0.0193 0.5009 0.4991; 0.9756 0.7206 0.2598; 0.9928 0.7359 0.7359; 0.2504 0.0185 0.2545; 0.2292 0.0085 0.7547; 0.2666 0.2445 0.0048; 0.2683 0.2421 0.5046; 0.2340 0.5069 0.7491; 0.2574 0.7451 0.9969; 0.2639 0.7372 0.4899; 0.5195 0.0089 0.9965; 0.5199 0.0086 0.4994; 0.4849 0.2455 0.2509; 0.4842 0.2406 0.7506; 0.5068 0.5108 0.9992; 0.5150 0.5105 0.4999; 0.4758 0.7372 0.2476; 0.4790 0.7432 0.7474; 0.7403 0.0108 0.2423; 0.7377 0.0115 0.7461; 0.7695 0.2419 0.9988; 0.7675 0.2401 0.4968; 0.7286 0.5013 0.2514; 0.7333 0.5088 0.7560; 0.7485 0.7396 0.0137; 0.7627 0.7424 0.5037", "O": "0.1370 0.1234 0.1275; 0.1222 0.1452 0.3749; 0.1331 0.1401 0.6235; 0.1238 0.1611 0.8715; 0.0683 0.4114 0.1756; 0.1846 0.4067 0.4456; 0.0656 0.4112 0.6829; 0.1872 0.4165 0.9353; 0.1050 0.6828 0.1135; 0.1162 0.6354 0.3731; 0.1340 0.6439 0.6205; 0.1145 0.6403 0.8680; 0.1697 0.8989 0.4003; 0.0683 0.9063 0.6659; 0.1506 0.9021 0.9195; 0.3944 0.1018 0.1268; 0.3730 0.1070 0.3789; 0.3855 0.1030 0.6274; 0.3669 0.1034 0.8785; 0.3162 0.3288 0.1858; 0.4371 0.3378 0.4355; 0.3170 0.3369 0.6853; 0.4337 0.3380 0.9312; 0.3764 0.6127 0.1182; 0.3696 0.6048 0.3735; 0.3808 0.6057 0.6225; 0.3635 0.6085 0.8711; 0.3108 0.8480 0.1706; 0.4255 0.8472 0.4203; 0.3147 0.8425 0.6718; 0.4253 0.8469 0.9222; 0.6373 0.1431 0.1229; 0.6220 0.1414 0.3719; 0.6338 0.1461 0.6232; 0.6189 0.1442 0.8738; 0.5626 0.4113 0.1790; 0.6821 0.4088 0.4308; 0.5667 0.4132 0.6858; 0.6846 0.4164 0.9345; 0.6258 0.6404 0.1297; 0.6156 0.6468 0.3765; 0.6338 0.6442 0.6290; 0.6095 0.6471 0.8789; 0.5810 0.8965 0.1667; 0.6842 0.9075 0.4235; 0.5709 0.9073 0.6749; 0.6953 0.9096 0.9253; 0.8883 0.1101 0.1198; 0.8718 0.1014 0.3702; 0.8836 0.1059 0.6197; 0.8690 0.1090 0.8693; 0.8152 0.3357 0.1833; 0.9340 0.3355 0.4271; 0.8147 0.3421 0.6773; 0.9285 0.3533 0.9233; 0.8691 0.5958 0.1297; 0.8639 0.6003 0.3788; 0.8846 0.6026 0.6276; 0.8684 0.6470 0.8822; 0.8482 0.8511 0.1607; 0.9285 0.8376 0.4267; 0.8237 0.8425 0.6815"}}, "notes_on_the_results": {"doubts": ["The cell that is listed as tetragonal is so only on average. It has distorted with the cell's own period, and only 53% of the Hf and Zr that could have eight bonds keep them. An undistorted tetragonal phase would lie higher."]}, "run_times": ["one phase's search with PET-MAD, and its r²SCAN+rVV10 relaxations in our DFT code, 5 runs (94 atoms): 1,267 to 2,047 s each on 4 vCPUs (AMD EPYC).", "one phase's search with PET-MAD, and its r²SCAN+rVV10 relaxations in our DFT code, 5 runs (94 atoms): 1,496 to 2,725 s each on 8 vCPUs (AMD EPYC).", "tighter r²SCAN+rVV10 relaxations of the phases in our DFT code, 6 runs (94 atoms): 53 to 104 s each on 8 vCPUs (AMD EPYC, AMD EPYC 9755).", "one phase's r²SCAN+rVV10 relaxations in our DFT code as a clamped film, with starts and steps from PET-MAD, 6 runs (94 atoms): 216 to 537 s each on 8 vCPUs (AMD EPYC, AMD EPYC 9755, Intel Xeon).", "r²SCAN+rVV10 single points in our DFT code, with a search for lower electronic states and Bader charges (94 atoms): 2,235 s on 8 vCPUs (AMD EPYC 9755).", "the phases, bands and saddle relaxed again in r²SCAN, in our DFT code, with steps from PET-MAD (94 atoms): 2,884 s on 8 vCPUs (AMD EPYC 9755).", "tighter r²SCAN relaxations of the phases in our DFT code (94 atoms): 381 s on 8 vCPUs (AMD EPYC 9755).", "r²SCAN single points in our DFT code, with a search for lower electronic states (94 atoms): 1,286 s on 8 vCPUs (AMD EPYC 9755).", "the phases, bands and saddle relaxed again in PBEsol, in our DFT code, with steps from PET-MAD (94 atoms): 2,155 s on 8 vCPUs (AMD EPYC 9755).", "tighter PBEsol relaxations of the phases in our DFT code (94 atoms): 288 s on 8 vCPUs (AMD EPYC 9755).", "PBEsol single points in our DFT code, with a search for lower electronic states (94 atoms): 333 s on 8 vCPUs (AMD EPYC 9755).", "the phases, bands and saddle relaxed again in LDA, in our DFT code, with steps from PET-MAD (94 atoms): 2,777 s on 8 vCPUs (AMD EPYC 9755).", "tighter LDA relaxations of the phases in our DFT code (94 atoms): 289 s on 8 vCPUs (AMD EPYC 9755).", "LDA single points in our DFT code, with a search for lower electronic states (94 atoms): 231 s on 8 vCPUs (AMD EPYC 9755).", "HSE06 single points in our DFT code, with a search for lower electronic states (94 atoms): 76 s on one H100."]}